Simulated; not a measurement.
{"formula": "Y5Al2Bi2", "space_group": "Cmce", "property": "electric field gradients and quadrupole couplings", "method": {"name": "r²SCAN+rVV10", "program": "dft", "known_error": "In our tests on 74 crystals, none a known magnet or with a U, 83 quadrupole couplings lay typically 10% from the measured ones, but small ones can be far off, and in four salts with nearly degenerate d orbitals Fe's Mössbauer splittings were mostly 1.6 to 3 times too large."}, "notes": ["The gradients are for atoms at rest. Vzz is the tensor's principal value of largest size. A coupling is the size of eQVzz/h, for the isotope's tabulated quadrupole moment Q (Stone, IAEA, INDC(NDS)-0833, 2021, and for Bi arXiv:2503.19488). A site's number counts its element's sites in the structure's order. The gradients are calculated with harder PAW data than usual, which can change the gradients at elements other than Bi by about a tenth.", "Spin–orbit coupling is left out, which can move the gradients at and beside Bi. In our tests it moved some heavy elements' by next to nothing, and Bi's in Bi₂Se₃ by over half.", "The gradients are those of the magnetic state, whose order, uneven filling of the orbitals or slight distortion can give a site a gradient or an asymmetry that the structure's symmetry forbids. Where it makes a site's atoms differ, the largest is given. An NQR line leaves out the hyperfine field of that order, which would split it."], "caution": "Some of these results are doubtful; see the notes after them.", "structure": {"cell": {"a": 15.613, "b": 8.044, "c": 8.043}, "sites": [["Y", "4a", 0, 0, 0], ["Y", "16g", 0.1299, 0.1703, 0.3308], ["Al", "8f", 0, 0.1214, 0.6207], ["Bi", "8d", 0.2062, 0, 0]], "relaxed_in": "r²SCAN+rVV10", "starting_structure": "a calculated one from the Alexandria database"}, "values": {"sites": {"Y1": {"Vzz_1e21_V_per_m2": 6.44, "asymmetry": 0.07}, "Y2": {"Vzz_1e21_V_per_m2": 1.52, "asymmetry": 0.73}, "Al": {"Vzz_1e21_V_per_m2": 1.33, "asymmetry": 0.12, "isotope": "27Al", "quadrupole_coupling_size_MHz": 4.7, "highest_NQR_line_MHz": 1.41}, "Bi": {"Vzz_1e21_V_per_m2": 4.62, "asymmetry": 0.03, "Vzz_axis": "at 39° to its shortest bond (to Y)", "isotope": "209Bi", "quadrupole_coupling_size_MHz": 47.1, "highest_NQR_line_MHz": 7.85}}}, "ground_state": {"method": "r²SCAN+rVV10", "program": "dft", "energy_above_hull_meV_per_atom": 0, "magnetic_order": "ferromagnetic"}, "notes_on_the_results": {"notes": ["Among the atoms of Bi, Vzz lies along 2 different directions.", "By Löwdin's projections, Bi's p orbital along the axis of Vzz holds 1.30 electrons, and the two across it 1.31 each on average. These counts move charge from anions to cations, so they compare only between sites with like neighbours, and to about 0.03 electron. In our tests an imbalance of under 0.2 electron followed the gradient poorly.", "At Y1, Y2 and Al, a coarser mesh of k-points may change the gradient by up to a quarter, or by 0.04 × 10²¹ V/m² where it is small.", "The remaining notes are on the crystal's structure and ground state.", "DFT often gives a metal weak moments that the real one lacks, so this one's may not be real."]}, "run_times": {"this_property": ["r²SCAN+rVV10 single point with electric field gradients, 2 runs (18 atoms, spin-polarised, 800 eV cutoff): 5.1 min (200 k-points) and 6.3 min (384 k-points) on 16 vCPUs (AMD EPYC).", "r²SCAN+rVV10 single point (18 atoms, 200 k-points, spin-polarised): 76 s on 16 vCPUs (AMD EPYC).", "Together these used 3.4 vCPU-hours."]}}